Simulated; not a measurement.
{"step": "MoO(PhEt)* → MoO* + PhEt*", "abbreviations": {"PhEt": "ethylbenzene, C8H10"}, "face": "Mo(111)", "about": "Part of a network of reactions for the thermal atomic layer deposition of Mo on itself. The slab was cut from the crystal at rev-vdW-DF2's lattice (a = 3.149 Å), and is 9.7 Å thick, with its lowest 50% of atoms held. In rev-vdW-DF2 its surface energy is 8% above that of the lowest face that was tried, (110). In rev-vdW-DF2's tests of this slab with Cl, CO and an adatom, a finer k-mesh than the energies' moved an energy of adsorption by up to 0.03 eV (1.5%), a wider cell (where the site was the same) by 0.010 eV (0.6%), and more held layers by 0.06 eV (3.7%), where the percentages are of those energies' mean size.", "method": "Plane-wave PAW DFT in our DFT code. rev-vdW-DF2 made the structures and vibrations, from starts that learned potentials proposed, and r²SCAN+rVV10, optB88-vdW and RPBE are single points on those structures. optB88-vdW is close kin to rev-vdW-DF2, so their agreement shows little, and RPBE has no dispersion, so it binds large fragments too weakly. A star marks what is adsorbed. Each fragment is alone in its cell on a clean face, where a film that grows is crowded and rough. Energies are electronic, with no zero-point energy unless they say so. The slab is Mo108, with its lowest 54 atoms held, in a cell of 1.55 nm² by 27.5 Å, with a dipole correction. Its k-mesh is 2×2 shifted for structures and 2×2 shifted for energies, which are extrapolated from a Gaussian smearing of 0.2 eV. Each energy had a search for lower electronic states. rev-vdW-DF2's also tested for a magnet, and the other methods have spin only where it found one. Wavenumbers are with the slab held still, so by the reduced mass the stretch of a bond to one of its atoms is too low, by up to about half where that atom is much the lighter. Reactants and products are each at their lowest found, and apart, from runs that aren't among those timed here. Atoms count as bonded within 1.22 times the sum of their covalent radii plus 0.1 Å, and hollows of different stacking aren't told apart.", "search": "The learned potential PET-MAD began 32 scans, and refined the lowest, which it also tried at 24 other places. Another learned potential climbed from 32 copies of the lowest tops. DFT tried 2 of the lowest paths, and a lower one may exist. Moves between sites and conformers are taken to be faster than the step. One calculator jumped between all these structures, which is the likely cause of any warning on its trajectory's energy.", "known_errors": ["Against 15 barriers of small molecules on Ru, Rh, Ir and NiAl, derived from measurements (three are those of functionals that match molecular beams, one of them RPBE), the mean absolute error was 0.41 eV (46% of the mean size) in rev-vdW-DF2, 0.50 (55%) in r²SCAN+rVV10, 0.35 (39%) in optB88-vdW and 0.16 (18%) in RPBE. On average rev-vdW-DF2 put the 7 from the gas 0.56 eV (77%) too low, the 5 splittings on the surface 0.29 eV (31%) too low and the 3 recombinations 0.28 eV (22%) too high. In rev-vdW-DF2, 29 differences between them of over 0.2 eV (0.87 on average) were 58% off, and 86% had the right sign. So rev-vdW-DF2 missed our pass mark (0.2 eV and 25%, with differences under 50% off and 85% right in sign). RPBE met it. Trends between faces are barely tested. No measured case had a halogen, a precursor or a large ligand, or was on Mo or a silicide.", "In all 26 whole reactions that were checked against tabulated enthalpies (of metal halides, carbonyls and RuO₄), all four methods put the way from the gaseous precursor to the film too far uphill, by a mean 1.6 to 1.9 eV a molecule (47% to 57% of the mean size). Their spread doesn't show this error, and how it's shared among the steps is unknown.", "A random 162 steps were searched again on PET-MAD alone, about three times as hard and from another seed. In rev-vdW-DF2 its top was over 0.1 eV lower (about 14% of a typical barrier) in 24, and that much higher in 11. Only 10 of the lower ones were converged saddles that lead to the products, and those were at most 0.5 eV lower.", "As a test of the program alone, VASP made r²SCAN+rVV10 single points on the same structures for 1099 steps of smaller fragments without spin. Its barriers differed from our DFT code's by a mean 0.004 eV (0.6% of their mean size), and by at most 0.03."], "outcome": "The top is a saddle that was converged on DFT's forces, with a negative curvature along its mode. DFT relaxations from its two sides gave the structures before and after it. Those could stop at 0.05 eV/Å, so either may be a shelf and no true minimum.", "top_above_the_reactants_eV": {"r²SCAN+rVV10": 0.77, "optB88-vdW": 0.72, "RPBE": 0.81}, "reaction_energy_eV": {"rev-vdW-DF2": 0.32, "r²SCAN+rVV10": 0.27, "optB88-vdW": 0.28, "RPBE": 0.34, "range": "0.07 eV, 23% of their mean size (0.05 eV without RPBE)", "signs": "agree"}, "rates": {"about": "By transition-state theory, at kT/h over the highest in free energy of the top and the two sides, with no tunnelling, diffusion or count of equivalent paths. Where two fragments meet, a constant is per site, and is to be multiplied by both coverages. The adsorbate's atoms vibrate harmonically on a rigid slab, with imaginary modes and those under 50 cm⁻¹ raised to that, which understates the entropy of what is loosely bound.", "°C": [200, 300, 400], "forward": {"rev-vdW-DF2_zero_point_change_to_the_top_eV": -0.06, "rev-vdW-DF2_prefactor_over_the_top_at_300_°C_per_s": "8.4e+12", "log10_rate_constant_per_s": {"rev-vdW-DF2": [5.1, 6.5, 7.5], "r²SCAN+rVV10": [5.2, 6.6, 7.6], "optB88-vdW": [5.8, 7.1, 8.0], "RPBE": [4.8, 6.3, 7.3], "range": [1.0, 0.8, 0.7], "range_without_RPBE": [0.7, 0.6, 0.5]}}, "backward": {"rev-vdW-DF2_zero_point_change_to_the_top_eV": 0.0, "rev-vdW-DF2_prefactor_over_the_top_at_300_°C_per_s": "5.0e+12", "log10_rate_constant_per_s": {"rev-vdW-DF2": [7.7, 8.6, 9.2], "r²SCAN+rVV10": [7.4, 8.3, 9.0], "optB88-vdW": [8.0, 8.8, 9.4], "RPBE": [7.7, 8.6, 9.2], "range": [0.6, 0.5, 0.4], "range_without_RPBE": [0.6, 0.5, 0.4]}}}, "in_rev-vdW-DF2": {"apart": {"MoO(PhEt)*": "Mo to 7 Mo; C to 1 Mo (×2); C to 2 Mo (×3); H to 1 Mo; O to 1 Mo", "MoO*": "Mo to 7 Mo; O to 1 Mo", "PhEt*": "C to 1 Mo (×7); H to 1 Mo"}, "along_the_path": {"before": {"eV_against_the_top_on_the_structures_mesh": -0.03, "parting_Mo1–C12_Å": 2.61, "bonded": "Mo to 7 Mo; C to 1 Mo (×5); C to 2 Mo; O to 1 Mo"}, "top": {"eV_against_the_top_on_the_structures_mesh": 0.0, "parting_Mo1–C12_Å": 2.98, "bonded": "Mo to 7 Mo; C to 2 Mo (×2); C to 1 Mo (×4); O to 1 Mo"}, "after": {"eV_against_the_top_on_the_structures_mesh": -0.33, "parting_Mo1–C12_Å": 4.09, "bonded": "Mo to 7 Mo; C to 1 Mo (×6); O to 1 Mo"}}, "at_the_top": {"bonds_to_the_slab_Å": {"Mo1–Mo(s)": [2.51, 2.66, 2.68, 2.7, 3.01, 3.05, 3.1], "C9–Mo(s)": [2.45, 2.63], "C10–Mo(s)": [2.21], "C12–Mo(s)": [2.49], "C14–Mo(s)": [2.32], "C16–Mo(s)": [2.68], "C18–Mo(s)": [2.28, 2.69], "O20–Mo(s)": [1.94]}, "own_bonds_Å": {"C2–C6": 1.52, "C6–C9": 1.53, "C9–C10": 1.44, "C10–C12": 1.43, "C12–C14": 1.48, "C14–C16": 1.46, "C9–C18": 1.5, "C16–C18": 1.46, "Mo1–O20": 1.94}, "bader_charge_e": -1.68, "bader_charges_e": {"Mo1": 0.47, "C2": 0.01, "C6": 0.05, "C9": -0.2, "C10": -0.19, "C12": -0.19, "C14": -0.22, "C16": -0.15, "C18": -0.27, "O20": -1.02}, "work_function_eV": {"clean": 4.27, "with_it": 3.95}, "d_band_centre_of_the_bonded_atoms_when_clean_eV": -0.16, "largest_move_of_a_slab_atom_Å": 0.19, "wavenumbers_cm-1": "23i 93 95 111 117 141 161 166 176 189 217 247 259 306 348 357 387 464 508 553 568 614 631 663 693 731 755 799 812 866 921 940 961 1029 1048 1085 1096 1126 1191 1224 1256 1285 1302 1306 1350 1354 1388 1406 1423 1444 2679 2840 2862 2876 2899 2975 2983 3010 3058 3072", "structure_Å": "Mo1 0.00 0.00 0.94; C2 2.17 -4.29 2.91; H3 2.96 -4.97 3.26; H4 2.54 -3.75 2.02; H5 1.99 -3.55 3.71; C6 0.90 -5.07 2.58; H7 0.49 -5.51 3.51; H8 1.15 -5.98 1.97; C9 -0.23 -4.30 1.88; C10 -0.43 -2.94 2.31; H11 0.33 -2.44 2.92; C12 -1.64 -2.25 2.01; H13 -1.78 -1.27 2.50; C14 -2.90 -3.01 1.81; H15 -3.72 -2.64 2.46; C16 -2.78 -4.46 1.81; H17 -3.57 -5.02 2.31; C18 -1.48 -5.12 1.70; H19 -1.43 -6.07 2.27; O20 1.44 0.86 1.91; Mo(s) 0.00 -0.05 -1.57; Mo(s) -2.27 -1.40 -0.64; Mo(s) -0.02 2.52 -0.71; Mo(s) 2.19 -1.35 -0.70; Mo(s) 2.22 1.27 0.18; Mo(s) -2.25 1.22 0.06; Mo(s) 0.00 -2.57 0.17; Mo(s) -0.08 -5.17 -0.60; Mo(s) -4.39 -2.70 0.06; Mo(s) -2.32 -6.41 0.02"}}, "notes": ["Whatever has over nine atoms other than H is in a wider cell than the rest. Each energy is taken against its own cell's clean slab."], "run_times": ["a search for a fragment's poses with the learned potential PET-MAD (128 atoms): 1,425 s on 16 vCPUs (Intel Xeon).", "a search for a step's saddles with the learned potential PET-MAD (128 atoms): 3,034 s on 16 vCPUs (Intel Xeon).", "rev-vdW-DF2 search for a saddle and its ends in our DFT code, with the learned potential PET-MAD choosing the steps (128 atoms): 16,207 s on 16 vCPUs (Intel Xeon).", "rev-vdW-DF2 relaxation of a slab in our DFT code (108 atoms): 110 s on 16 vCPUs (AMD EPYC).", "rev-vdW-DF2 single point on a slab in our DFT code, with a search for lower electronic states, 3 runs (108 to 128 atoms): 54 to 739 s each on 16 vCPUs (AMD EPYC).", "r²SCAN+rVV10 single point on a slab in our DFT code, with a search for lower electronic states, 2 runs (108 to 128 atoms): 330 to 604 s each on 16 vCPUs (Intel Xeon).", "optB88-vdW single point on a slab in our DFT code, with a search for lower electronic states, 2 runs (108 to 128 atoms): 64 to 142 s each on 16 vCPUs (AMD EPYC, Intel Xeon).", "RPBE single point on a slab in our DFT code, with a search for lower electronic states, 2 runs (108 to 128 atoms): 70 to 79 s each on 16 vCPUs (AMD EPYC).", "searches for saddles and their ends with a learned potential, and not DFT (128 atoms): 27 s on one shared H100.", "rev-vdW-DF2 force constants of an adsorbate by finite differences in our DFT code, 4 runs (128 atoms): 1,328 to 3,351 s each on 16 vCPUs (AMD EPYC, Intel Xeon)."]}